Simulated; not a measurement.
{"formula": "Bi3Se2S2", "space_group": "C2/m", "property": "relaxed structure and formation energy", "method": {"name": "r²SCAN+rVV10", "program": "dft", "known_error": "On compounds with a large volume per atom in our tests, it missed measured formation enthalpies by 0.06 eV per atom and volumes by 1.7% on average. Its competing phases and elements may have used any of our builds. Put on one zero, their energies agreed within 0.13 meV per atom in nine of ten, but about one magnetic run in fifty ended in another state."}, "notes": ["A learned potential took the relaxation's first steps, and DFT finished it. No distortion of lower symmetry was looked for, except any that an order of spins or orbitals brings, so the crystal may be unstable against one.", "The values with spin–orbit coupling rest on a further run, with no atom moved. All the others leave it out. In our tests on four compounds of Pb, formation energies lay 0.12 eV per atom below measured enthalpies on average without the coupling, and 0.03 below with it.", "The hull is built from a list of measured and predicted phases of these elements, in the same method. Most of those were relaxed by a learned potential and then loosely by DFT, which in a few left the potential's cell as it was.", "Without spin–orbit coupling, which lowers free atoms of Tl, Pb, Bi and Po, the cohesive energy is too high.", "The states at the Fermi level are averaged over about 0.1 eV.", "A label such as Bi1 counts that element's sites, in the structure's order.", "The formation energy is relative to rhombohedral Bi, trigonal Se and orthorhombic S₈.", "Our list of phases has no other structure of this formula, so none was compared."], "values": {"formation_energy_eV_per_atom": -0.292, "energy_above_hull_meV_per_atom": 134, "cohesive_energy_eV_per_atom": 3.03, "band_gap_eV": 0.0, "states_at_fermi_level_per_eV_per_atom": 0.39, "unenhanced_sommerfeld_coefficient_mJ_per_K2_per_mol_of_atoms": 0.91, "density_g_per_cm3": 6.87, "volume_Å3_per_atom": 29.31, "magnetic_order": "none", "formation_energy_with_spin_orbit_eV_per_atom": -0.217, "band_gap_with_spin_orbit_eV": 0.0, "states_at_fermi_level_with_spin_orbit_per_eV_per_atom": 0.35, "dimensions_of_bonding": 3, "is_polar": false, "nearest_neighbours_Å": {"Bi–S": 2.78, "Bi–Se": 2.94}, "neighbours": {"Bi1": "2 S at 2.84 Å and 4 Se at 2.97 Å [BiS₂Se₄ octahedron, angles 83 to 97°]", "Bi2": "3 S (2 at 2.78 and 1 at 2.85 Å) and 3 Se (1 at 2.94 and 2 at 3.11 Å) [BiS₃Se₃ octahedron, angles 81 to 105°]", "Se": "5 Bi (1 at 2.94, 2 at 2.97 and 2 at 3.11 Å)", "S": "4 Bi (2 at 2.78, 1 at 2.84 and 1 at 2.85 Å)"}, "shortest_distances_of_other_pairs_Å": {"Bi–Bi": 3.68}, "lowest_mixture_of_other_formulas": [{"formula": "Bi2Se2S", "space_group": "R-3m", "share_of_atoms": 0.714, "formation_energy_eV_per_atom": -0.445, "structure_is_by_analogy": true}, {"formula": "Bi2S3", "space_group": "Pnma", "share_of_atoms": 0.238, "formation_energy_eV_per_atom": -0.454, "structure_is_from": "the Materials Project"}, {"formula": "Bi", "share_of_atoms": 0.048}], "energy_above_that_mixture_meV_per_atom": 134}, "structure": {"cell": {"a": 15.327, "b": 4.404, "c": 6.86, "beta": 117.63}, "sites": [["Bi", "2a", 0, 0, 0], ["Bi", "4i", 0.2707, 0, 0.2858], ["Se", "4i", 0.3721, 0, 0.0118], ["S", "4i", 0.1331, 0, 0.4567]], "relaxed_in": "r²SCAN+rVV10", "before_relaxation": {"source": "a calculated one from the Alexandria database", "space_group": "C2/m", "cell": {"a": 15.897, "b": 4.169, "c": 7.357, "beta": 116.87}, "sites": [["Bi", "2a", 0, 0, 0], ["Bi", "4i", 0.2656, 0, 0.2848], ["Se", "4i", 0.3727, 0, 0.023], ["S", "4i", 0.138, 0, 0.4455]]}}, "notes_on_the_results": {"notes": ["Through its 4 Se and 2 S, Bi1 shares faces with 2 Bi, edges with 2 Bi, and corners with 12 Bi (Bi–S/Se–Bi 125 to 141°). Through its 3 Se and 3 S, Bi2 shares a face with 1 Bi, edges with 6 Bi, and corners with 6 Bi (Bi–S/Se–Bi 125 to 141°).", "No moments survive from a start with parallel spins."]}, "run_times": {"relaxation_and_ground_state": ["The learned potential PET-MAD, first guess at the structure, which DFT may not use (7 atoms): 15 s on 4 vCPUs (AMD EPYC).", "r²SCAN+rVV10 single point, 4 runs (7 atoms): from 7 s (48 k-points, spin-polarised) to 25 s (432 k-points) on 4 vCPUs, summing to 58 s.", "r²SCAN+rVV10 relaxation (7 atoms, 200 k-points, spin-polarised, 14 steps): 26 s on 16 vCPUs (AMD EPYC).", "r²SCAN+rVV10 relaxation (7 atoms, 200 k-points, spin-polarised, 15 steps): 7 s on one H100 GPU.", "r²SCAN+rVV10 relaxation (7 atoms, 192 k-points, 8 steps): 43 s on 4 vCPUs (Intel Xeon Platinum 8488C).", "r²SCAN+rVV10 single point with band energies (7 atoms, 243 k-points, bands at 282 k-points): 31 s on 4 vCPUs (Intel Xeon 6975P-C).", "r²SCAN+rVV10 single point with density of states (7 atoms, 135 k-points, 1,080-point k-mesh for the density of states): 13 s on 4 vCPUs (AMD EPYC).", "r²SCAN+rVV10+SOC single point with density of states (7 atoms, 135 k-points, 1,080-point k-mesh for the density of states): 4 s on one H100 GPU.", "Together these used 18 vCPU-minutes and 11 s of an H100."]}}